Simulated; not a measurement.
{"material": "amorphous Y₈₃Si₁₇ oxynitride with 43% N", "nominal_atomic_percent": {"N": 24.34, "O": 32.27, "Si": 7.38, "Y": 36.02}, "how_its_cells_were_made": "The learned potential PET-MAD-S 1.6 cooled 6 melts of about 100 atoms (starting temperature 3500 to 4300 K) at 76 to 95 K/ps, with its pressure corrected to DFT's, to 45% of their starting temperature, and then to 300 K in a few ps. VASP, in r²SCAN+rVV10 without spin, then relaxed each glass's atoms and volume at 0 K. Springs kept the hot anions from pairing. So fast a quench leaves more disorder than a real glass has, and the composition may really crystallise or unmix.", "cell": "Number 6 of 6. One cell's values scatter about the glass's.", "atoms_in_the_cell": {"N": 25, "O": 34, "Si": 8, "Y": 37}, "structure": {"method": "A learned potential's quench, last relaxed in r²SCAN+rVV10 by our DFT code.", "cubic_cell_side_angstrom": 11.366, "positions_angstrom": {"N": [[1.76, 9.82, 6.68], [1.5, 2.16, 11.31], [2.18, 6.21, 5.19], [3.82, 7.41, 7.36], [10.39, 4.75, 6.96], [7.73, 1.61, 2.9], [9.95, 6.6, 9.89], [10.79, 1.28, 9.53], [7.96, 8.95, 3.3], [6.82, 0.84, 9.77], [0.68, 7.91, 2.05], [9.32, 10.44, 7.42], [2.51, 9.85, 1.22], [11.19, 5.08, 1.86], [2.59, 0.93, 7.85], [10.24, 6.11, 4.5], [5.16, 1.55, 6.92], [2.51, 2.77, 5.79], [6.04, 3.3, 0.64], [2.39, 5.05, 7.78], [10.49, 9.84, 4.72], [2.55, 9.17, 3.96], [10.69, 1.07, 5.98], [8.1, 0.02, 5.19], [5.55, 10.57, 2.73]], "O": [[8.65, 6.99, 6.66], [7.71, 10.58, 0.8], [10.44, 11.24, 1.09], [7.95, 2.41, 7.05], [10.28, 2.91, 0.36], [5.99, 8.16, 1.55], [0.25, 7.71, 7.6], [4.52, 5.23, 5.78], [5.94, 4.95, 8.56], [7.48, 8.09, 9.08], [10.64, 3.49, 3.96], [5.07, 5.23, 2.91], [9.45, 7.45, 1.09], [7.34, 6.05, 11.17], [4.05, 9.81, 9.42], [4.22, 0.46, 0.21], [3.56, 0.37, 5.09], [8.55, 3.92, 9.65], [8.07, 4.62, 5.5], [5.92, 3.02, 4.59], [9.51, 9.41, 10.35], [2.39, 3.89, 2.34], [4.09, 2.92, 9.68], [3.32, 7.39, 1.99], [5.64, 8.39, 4.35], [1.59, 6.96, 10.3], [4.51, 1.91, 2.65], [3.57, 5.06, 0.07], [0.22, 3.76, 9.51], [5.98, 9.83, 6.8], [8.68, 4.83, 2.55], [0.82, 9.92, 9.83], [4.86, 7.41, 10.44], [1.35, 0.87, 2.83]], "Si": [[2.15, 8.64, 2.37], [9.32, 5.63, 5.91], [3.2, 5.98, 6.57], [6.32, 9.07, 2.92], [10.19, 4.94, 3.2], [3.48, 1.47, 6.45], [11.36, 2.5, 10.58], [9.69, 10.99, 5.83]], "Y": [[11.18, 8.15, 11.21], [3.81, 3.56, 4.02], [6.27, 0.88, 1.07], [9.39, 5.1, 0.3], [8.93, 2.35, 4.99], [7.66, 8.96, 5.52], [3.81, 9.63, 5.8], [10.02, 7.92, 3.06], [3.93, 5.64, 9.38], [9.06, 0.09, 10.64], [4.41, 0.64, 9.3], [3.41, 11.35, 2.69], [3.69, 2.89, 0.63], [9.75, 2.9, 8.17], [4.13, 6.85, 4.0], [6.12, 3.77, 6.57], [0.49, 2.79, 2.05], [2.13, 8.61, 8.62], [0.29, 5.83, 8.72], [1.06, 11.28, 0.27], [0.82, 8.17, 5.47], [6.5, 3.11, 9.92], [7.17, 0.37, 7.51], [7.96, 5.93, 8.96], [1.79, 5.89, 1.23], [1.05, 0.06, 4.84], [2.2, 2.96, 8.6], [4.37, 9.33, 0.27], [6.85, 3.68, 2.69], [7.85, 8.3, 0.02], [5.42, 6.0, 0.84], [8.89, 11.02, 2.73], [0.86, 4.38, 5.57], [0.42, 11.27, 8.03], [6.05, 0.84, 4.38], [9.62, 8.47, 8.36], [5.47, 8.45, 8.48]]}}, "density": {"method": "The volume that VASP's r²SCAN+rVV10 gave after the learned potential's quench.", "known_error": "It was 4% from the measured density (root mean square) in 45 oxide glasses and dense films.", "g_per_cm3": 4.99}, "thermal_conductivity": {"method": "Calculated by the harmonic theory of Allen and Feldman, in r²SCAN+rVV10 without spin, by our plane-wave PAW DFT code. That relaxed the cell's atoms again at its volume, to 0.003 eV/Å, and found its force constants by perturbation theory, at 500 eV and Γ. They were interpolated to 4×4×4 wavevectors, with the long-ranged forces of the Born charges. A mode's diffusivity sums its couplings to the others by the heat flux, and we gave that sum's delta function a Gaussian's standard deviation of 1 meV, which is four spacings of the lower half of the modes. The modes have Bose–Einstein statistics, and the structure is frozen at every temperature. Anharmonicity, the long free paths of sound waves, any electrons' heat and a film's interfaces are left out.", "known_error": "It usually reads low, and it failed its check on films. For about 55 bulk oxide glasses at room temperature, it gave a median 0.8 of the measured value, and 0.65 to 1.1 for eight in ten. About a quarter of those were measured as diffusivities, which we multiplied by our own heat capacities. For 19 oxide and nitride films the median was 0.8 too, but that range was 0.5 to 1.6, and it predicted the changes between one laboratory's films no better than assuming none. In–Zn and In–Ga–Zn oxides read 0.45 to 0.75, and no oxide of Hf or Zr could be checked. Other temperatures are nearly unchecked, and the cold values can be much lower still, as Si₃N₄'s was at 100 K.", "at_300_k_w_per_m_k": 0.877, "along_x_y_and_z_at_300_k_w_per_m_k": [0.842, 0.853, 0.938], "by_temperature_w_per_m_k": {"100 K": 0.474, "150 K": 0.642, "200 K": 0.753, "250 K": 0.827, "300 K": 0.877, "400 K": 0.938, "500 K": 0.971, "600 K": 0.99}}, "dielectric_response": {"method": "Perturbation theory in r²SCAN+rVV10 by our DFT code, on a shifted 2×2×2 mesh, with the ions' part from the harmonic modes at Γ. One soft mode can dominate that part in a cell.", "known_error": "These weren't themselves checked against measurements. In 356 oxide cells both constants were a median 2% above those of a method in VASP, whose static constant erred by about 25% against measured oxides. That one was 1.6 to 1.8 times too high for five of nine films with much La or Zr, and only 0.4 to 0.6 of the four highest measured constants, those of Nb₂O₅, SrTa₂O₆, LaLuO₃ and a bismuth borate.", "electronic_dielectric_constant": 4.85, "static_dielectric_constant": 20.9, "mean_born_charges_e": {"N": -2.95, "O": -2.53, "Si": 2.98, "Y": 3.67}}, "run_times": ["r²SCAN+rVV10 relaxation, perturbation theory with a field and Allen–Feldman sums in our DFT code (104 atoms): 593 s on 16 vCPUs (AMD EPYC)."]}